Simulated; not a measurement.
{"material": "Sr₀.₅Pb₀.₅TiO₃/La₀.₅Y₀.₅Al₀.₇₅Sc₀.₂₅O₃ on SrTiO₃(001)", "family": "junctions of perovskite oxides", "design": {"substrate": "SrTiO3", "face": "001", "first": "Sr0.5Pb0.5TiO3", "second": "La0.5Y0.5Al0.75Sc0.25O3"}, "junction": "Sr₀.₅Pb₀.₅TiO₃/La₀.₅Y₀.₅Al₀.₇₅Sc₀.₂₅O₃ on SrTiO₃(001)", "structure": "perovskite", "substrate": "SrTiO₃", "face": "(001)", "method": {"program": "dft", "version": "0.2.0 for most permittivities and relaxations of superlattices", "settings": "PAW at 520 eV. Each layer is relaxed in r²SCAN as a strained bulk crystal. Its band edges are those of a dielectric-dependent hybrid, which is PBE0 with its share of exact exchange set once to the inverse of the layer's electronic permittivity in r²SCAN. r²SCAN adds the shifts from a finer k-mesh and from spin–orbit coupling. The potentials at the atoms of an r²SCAN superlattice line up the two layers, whose middles are held while the interfaces relax, and the barriers are the mean of its two interfaces'."}, "check_against_measurements": {"summary": "The barrier for holes was compared with five measured junctions (Schafranek et al., 2011; Treske et al., 2015; Baniecki et al., 2017; Kim et al., 2019; Hoffmann et al., 2026), which are too few for a verdict. Two of the five are photoemission values that their authors think 0.3 and 0.4 eV too small, and two more junctions were left out since laboratories disagree. Its mean error was 0.58 eV in a value, more than the measured values' mean size of 0.34 eV, and 0.43 eV in a change between two junctions, which beats predicting no change (0.73 eV) only through one of the five. Two barriers calculated as 1.1 eV were measured as 0.16 and 0.30 eV, and one calculated as −0.54 eV as 0.15 eV. HSE06, which hadn't been chosen beforehand, did better on the same five, with 0.37 eV in a value and 0.16 eV in a change. The barrier for electrons did worse than predicting no change, with a mean error of 1.2 eV on six junctions, whose values were derived from valence offsets and gaps, or from tunnelling fits that their authors call underestimates (Kim et al., 2017 and 2019; Cho et al., 2021). Alloys and the gaps are unchecked.", "properties": {"barrier for holes": {"bar": "missed, with too few cases, an error in a change of 0.43 eV, against a bar of 0.35 and 0.73 for predicting no change, and an error in a value of 0.58 eV, against a bar of 0.17", "least_change_taken_as_resolved": "0.75 eV"}}, "failed": {"barrier for electrons": "an error in a change of 0.83 eV, against a bar of 0.13 and 0.27 for predicting no change"}}, "warnings": "An alloy is one small ordered cell, the interfaces are undoped, and the atoms don't vibrate. Whether a layer could be grown, or would relax its strain, separate or take another structure, is untested. Each bulk layer keeps a centre of inversion, so a ferroelectric is calculated unpolarised. The superlattice's free planes can polarise. In five junctions with a titanate, barring their moves in the plane changed the r²SCAN line-up by up to 0.05 eV. Relaxed in the DFT code's r²SCAN, eleven alloys' lattice constants lay from 0.1% below to 0.8% above the interpolated ones, so an alloy's strains can be out by that much. Two B cations in equal amounts are in rock-salt order, whose gap may be far from a random alloy's. The layers share an AO plane at one interface and a BO₂ plane at the other, and the barriers are the mean of the two. Those planes leave no charge even where the cations' valences differ, so any electron gas is left out.", "definitions": "The barrier for electrons is the second layer's conduction edge less the first's, and that for holes is the first's valence edge less the second's. Of the four methods, the last is the result, and the only one that the check against measurements speaks of. The substrate only sets the lattice in the plane. Strain is positive under tension, against a lattice that in an alloy is interpolated linearly between calculated ones.", "barriers_from_the_first_layer_into_the_second_eV": {"r²SCAN": {"electrons": 2.601, "holes": 0.56}, "HSE06": {"electrons": 2.755, "holes": 0.919}, "dielectric-dependent hybrid": {"electrons": 3.049, "holes": 1.28}, "that hybrid with spin–orbit coupling": {"electrons": 3.08, "holes": 1.276}}, "calculated_alignment": "straddling (type I)", "layers": [{"material": "Sr₀.₅Pb₀.₅TiO₃", "is_an_ordered_model_of_an_alloy": true, "strains_along_the_cell_vectors_in_the_plane_percent": [-0.36, -0.36], "principal_strains_in_the_plane_percent": [-0.36, -0.36], "strain_along_the_growth_percent": 0.46, "mean_bonds_A": {"Ti–O": 1.961}, "mean_B_O_B_angles_degrees": {"in the plane": 172.2, "across the plane": 179.9}, "electronic_permittivity_r2scan": 6.53, "share_of_exact_exchange": 0.153, "orbitals_of_the_edges_r2scan": {"valence": {"O 2p": 0.734, "Pb 6s": 0.264}, "conduction": {"Ti 3d": 0.994}}, "gap_eV": {"r²SCAN": 1.791, "HSE06": 2.598, "dielectric-dependent hybrid": 2.571, "that hybrid with spin–orbit coupling": 2.535}, "structure_before_relaxing_A": {"symbols": ["O", "O", "O", "O", "O", "O", "O", "O", "O", "O", "O", "O", "Ti", "Ti", "Ti", "Ti", "Sr", "Pb", "Sr", "Pb"], "cell": [[5.524, 0.0, 0.0], [0.0, 5.524, 0.0], [0.0, 0.0, 7.857019]], "positions": [[1.2429, 1.5191, -0.196435], [4.0049, 1.2429, 0.196435], [1.5191, 4.2811, -0.196435], [4.2811, 4.0049, 0.196435], [0.276186, 0.0, 1.964255], [2.485814, 2.762, 1.964255], [1.5191, 1.2429, 4.124945], [4.2811, 1.5191, 3.732074], [1.2429, 4.0049, 4.124945], [4.0049, 4.2811, 3.732074], [-0.276186, 0.0, 5.892764], [3.038186, 2.762, 5.892764], [0.0, 0.0, 0.0], [2.762, 2.762, 0.0], [0.0, 0.0, 3.928509], [2.762, 2.762, 3.928509], [2.762, 0.0, 1.964255], [0.0, 2.762, 1.964255], [2.762, 0.0, 5.892764], [0.0, 2.762, 5.892764]]}, "structure_after_relaxing_A": {"symbols": ["O", "O", "O", "O", "O", "O", "O", "O", "O", "O", "O", "O", "Ti", "Ti", "Ti", "Ti", "Sr", "Pb", "Sr", "Pb"], "cell": [[5.524, 0.0, 0.0], [0.0, 5.524, 0.0], [0.0, -0.000432, 7.875706]], "positions": [[1.302076, 1.459472, 7.873967], [4.034613, 1.272602, 0.001596], [1.489387, 4.250966, 7.87411], [4.221924, 4.064096, 0.00174], [0.002323, -0.000108, 1.968927], [2.759431, 2.761892, 1.968927], [1.489387, 1.272387, 3.93945], [4.221924, 1.459688, 3.936113], [1.302076, 4.06388, 3.939593], [4.034613, 4.251182, 3.936257], [5.521677, -0.000324, 5.90678], [2.764569, 2.761676, 5.90678], [-0.0, 0.0, 0.0], [2.762, 2.762, -0.0], [-0.0, -0.000216, 3.937853], [2.762, 2.761784, 3.937853], [2.762085, -0.000108, 1.968927], [0.00027, 2.761892, 1.968927], [2.761915, -0.000324, 5.90678], [-0.00027, 2.761676, 5.90678]]}}, {"material": "La₀.₅Y₀.₅Al₀.₇₅Sc₀.₂₅O₃", "is_an_ordered_model_of_an_alloy": true, "strains_along_the_cell_vectors_in_the_plane_percent": [2.51, 2.51], "principal_strains_in_the_plane_percent": [2.51, 2.51], "strain_along_the_growth_percent": -1.45, "mean_bonds_A": {"Al–O": 1.946, "Sc–O": 2.08}, "mean_B_O_B_angles_degrees": {"in the plane": 155.0, "across the plane": 152.0}, "electronic_permittivity_r2scan": 4.22, "share_of_exact_exchange": 0.237, "orbitals_of_the_edges_r2scan": {"valence": {"O 2p": 0.975, "La 5p": 0.009}, "conduction": {"O 2s": 0.017, "O 2p": 0.043, "Al 3p": 0.01, "Sc 3d": 0.403, "La 5d": 0.126, "La 4f": 0.268, "Y 4d": 0.132}}, "gap_eV": {"r²SCAN": 4.952, "HSE06": 6.272, "dielectric-dependent hybrid": 6.899, "that hybrid with spin–orbit coupling": 6.891}, "structure_before_relaxing_A": {"symbols": ["O", "O", "O", "O", "O", "O", "O", "O", "O", "O", "O", "O", "Al", "Al", "Al", "Sc", "La", "Y", "La", "Y"], "cell": [[5.524, 0.0, 0.0], [0.0, 5.524, 0.0], [0.0, 0.0, 7.509684]], "positions": [[1.2429, 1.5191, -0.187722], [4.0049, 1.2429, 0.187722], [1.5191, 4.2811, -0.187722], [4.2811, 4.0049, 0.187722], [0.276229, 0.0, 1.877421], [2.485771, 2.762, 1.877421], [1.2429, 1.5191, 3.942564], [4.0049, 1.2429, 3.56712], [1.5191, 4.2811, 3.942564], [4.2811, 4.0049, 3.56712], [-0.276229, 0.0, 5.632263], [3.038229, 2.762, 5.632263], [0.0, 0.0, 0.0], [2.762, 2.762, 0.0], [0.0, 0.0, 3.754842], [2.762, 2.762, 3.754842], [2.762, 0.0, 1.877421], [0.0, 2.762, 1.877421], [2.762, 0.0, 5.632263], [0.0, 2.762, 5.632263]]}, "structure_after_relaxing_A": {"symbols": ["O", "O", "O", "O", "O", "O", "O", "O", "O", "O", "O", "O", "Al", "Al", "Al", "Sc", "La", "Y", "La", "Y"], "cell": [[5.524, 0.0, 0.0], [0.0, 5.524, 0.0], [0.023542, -0.01139, 7.511645]], "positions": [[1.207925, 1.562559, 7.163665], [4.019525, 1.237492, 0.293474], [1.528017, 4.275118, 7.218171], [4.339617, 3.950051, 0.347979], [0.395964, 0.190633, 1.850142], [2.266895, 2.784353, 1.770041], [1.055028, 1.595885, 4.098327], [3.999657, 1.088975, 3.483462], [1.547885, 4.423635, 4.028183], [4.492514, 3.916725, 3.413318], [5.151577, -0.202023, 5.661502], [3.280647, 2.728257, 5.741603], [-0.0, -0.0, 0.0], [2.762, 2.762, 0.0], [0.011771, -0.005695, 3.755822], [2.773771, 2.756305, 3.755822], [2.799027, -0.17329, 1.842209], [-0.02021, 2.489191, 1.835884], [2.748515, 0.1619, 5.669436], [0.043752, 3.023419, 5.675761]]}}], "superlattice": {"thicknesses_A": {"La₀.₅Y₀.₅Al₀.₇₅Sc₀.₂₅O₃": 20.7, "Sr₀.₅Pb₀.₅TiO₃": 25.6}, "atoms_held": [1, 3, 6, 8, 11, 14, 17, 20, 23, 26, 29, 31, 34, 36, 39, 42, 45, 48, 51, 53, 56, 59, 63, 66, 70, 73, 76, 79, 82, 85, 89, 92, 95, 98, 102, 105, 108, 111, 115, 118], "structure_before_relaxing_A": {"symbols": ["O", "O", "O", "O", "O", "O", "O", "O", "O", "O", "O", "O", "O", "O", "O", "O", "O", "O", "O", "O", "O", "O", "O", "O", "O", "O", "O", "O", "O", "O", "O", "O", "O", "Al", "Al", "Al", "Al", "Al", "Al", "Al", "Al", "Sc", "Sc", "Sc", "La", "La", "La", "Y", "Y", "Y", "La", "La", "Y", "Y", "Y", "O", "O", "O", "O", "O", "O", "O", "O", "O", "O", "O", "O", "O", "O", "O", "O", "O", "O", "O", "O", "O", "O", "O", "O", "O", "O", "O", "O", "O", "O", "O", "O", "O", "O", "O", "O", "O", "O", "O", "Ti", "Ti", "Ti", "Ti", "Ti", "Ti", "Ti", "Ti", "Ti", "Ti", "Ti", "Ti", "Ti", "Sr", "Sr", "Sr", "Pb", "Pb", "Pb", "Sr", "Sr", "Sr", "Sr", "Pb", "Pb", "Pb"], "cell": [[5.524, 0.0, 0.0], [0.0, 5.524, 0.0], [0.064741, -0.032727, 46.253068]], "positions": [[1.249124, 1.541222, 45.905088], [1.207925, 1.562559, 7.163665], [1.231467, 1.551169, 14.67531], [4.043067, 1.226102, 7.805119], [4.066609, 1.214712, 15.316764], [1.569216, 4.253781, 45.959594], [1.528017, 4.275118, 7.218171], [1.551559, 4.263728, 14.729816], [4.363159, 3.938661, 7.859624], [4.386701, 3.927271, 15.371269], [0.395964, 0.190633, 1.850142], [0.419506, 0.179243, 9.361787], [0.443048, 0.167853, 16.873432], [2.266895, 2.784353, 1.770041], [2.290437, 2.772963, 9.281686], [2.313979, 2.761573, 16.793331], [1.055028, 1.595885, 4.098327], [1.07857, 1.584495, 11.609972], [1.102112, 1.573105, 19.121617], [3.999657, 1.088975, 3.483462], [4.023199, 1.077585, 10.995107], [4.046741, 1.066195, 18.506752], [1.547885, 4.423635, 4.028183], [1.571427, 4.412245, 11.539828], [1.594969, 4.400855, 19.051473], [4.492514, 3.916725, 3.413318], [4.516056, 3.905335, 10.924963], [4.539598, 3.893945, 18.436608], [5.151577, 5.321977, 5.661502], [5.175119, 5.310587, 13.173147], [3.280647, 2.728257, 5.741603], [3.304189, 2.716867, 13.253248], [3.327731, 2.705477, 20.764893], [0.0, 0.0, 0.0], [0.023542, 5.51261, 7.511645], [0.047084, 5.50122, 15.02329], [2.785542, 2.75061, 7.511645], [2.809084, 2.73922, 15.02329], [0.011771, 5.518305, 3.755822], [0.035313, 5.506915, 11.267467], [0.058855, 5.495525, 18.779112], [2.773771, 2.756305, 3.755822], [2.797313, 2.744915, 11.267467], [2.820855, 2.733525, 18.779112], [2.799027, 5.35071, 1.842209], [2.822569, 5.33932, 9.353854], [2.846111, 5.32793, 16.865499], [5.50379, 2.489191, 1.835884], [5.527332, 2.477801, 9.347529], [0.026874, 2.466411, 16.859174], [2.748515, 0.1619, 5.669436], [2.772057, 0.15051, 13.181081], [0.043752, 3.023419, 5.675761], [0.067294, 3.012029, 13.187406], [0.090836, 3.000639, 20.699051], [1.366816, 1.428473, 22.624211], [1.366816, 1.428041, 30.499917], [1.366816, 1.427609, 38.375623], [4.099354, 1.241171, 22.627546], [4.099354, 1.240739, 30.503252], [4.099354, 1.240307, 38.378958], [4.034613, 1.272602, 0.001596], [1.554128, 4.219967, 22.624354], [1.554128, 4.219535, 30.50006], [1.554128, 4.219103, 38.375766], [4.286664, 4.032665, 22.62769], [4.286664, 4.032233, 30.503396], [4.286664, 4.031801, 38.379102], [4.221924, 4.064096, 0.00174], [0.067064, 5.492461, 24.594877], [0.067064, 5.492029, 32.470583], [0.067064, 5.491597, 40.346289], [2.824172, 2.730461, 24.594877], [2.824172, 2.730029, 32.470583], [2.824172, 2.729597, 40.346289], [1.554128, 1.240956, 26.5654], [1.554128, 1.240524, 34.441106], [1.554128, 1.240092, 42.316812], [4.286664, 1.428257, 26.562063], [4.286664, 1.427825, 34.437769], [4.286664, 1.427393, 42.313475], [1.366816, 4.032449, 26.565543], [1.366816, 4.032017, 34.441249], [1.366816, 4.031585, 42.316955], [4.099354, 4.219751, 26.562207], [4.099354, 4.219319, 34.437913], [4.099354, 4.218887, 42.313619], [0.062418, 5.492677, 20.657024], [0.062418, 5.492245, 28.53273], [0.062418, 5.491813, 36.408436], [0.062418, 5.491381, 44.284142], [2.82931, 2.730245, 28.53273], [2.82931, 2.729813, 36.408436], [2.82931, 2.729381, 44.284142], [0.064741, 5.492569, 22.62595], [0.064741, 5.492137, 30.501656], [0.064741, 5.491705, 38.377362], [2.82674, 2.730569, 22.62595], [2.82674, 2.730137, 30.501656], [2.82674, 2.729705, 38.377362], [2.762, 2.762, -0.0], [0.064741, 5.492353, 26.563803], [0.064741, 5.491921, 34.439509], [0.064741, 5.491489, 42.315215], [2.82674, 2.730353, 26.563803], [2.82674, 2.729921, 34.439509], [2.82674, 2.729489, 42.315215], [2.826825, 5.492461, 24.594877], [2.826825, 5.492029, 32.470583], [2.826825, 5.491597, 40.346289], [0.065011, 2.730461, 24.594877], [0.065011, 2.730029, 32.470583], [0.065011, 2.729597, 40.346289], [2.826655, 5.492677, 20.657024], [2.826655, 5.492245, 28.53273], [2.826655, 5.491813, 36.408436], [2.826655, 5.491381, 44.284142], [0.064471, 2.730245, 28.53273], [0.064471, 2.729813, 36.408436], [0.064471, 2.729381, 44.284142]]}, "structure_after_relaxing_A": {"symbols": ["O", "O", "O", "O", "O", "O", "O", "O", "O", "O", "O", "O", "O", "O", "O", "O", "O", "O", "O", "O", "O", "O", "O", "O", "O", "O", "O", "O", "O", "O", "O", "O", "O", "Al", "Al", "Al", "Al", "Al", "Al", "Al", "Al", "Sc", "Sc", "Sc", "La", "La", "La", "Y", "Y", "Y", "La", "La", "Y", "Y", "Y", "O", "O", "O", "O", "O", "O", "O", "O", "O", "O", "O", "O", "O", "O", "O", "O", "O", "O", "O", "O", "O", "O", "O", "O", "O", "O", "O", "O", "O", "O", "O", "O", "O", "O", "O", "O", "O", "O", "O", "Ti", "Ti", "Ti", "Ti", "Ti", "Ti", "Ti", "Ti", "Ti", "Ti", "Ti", "Ti", "Ti", "Sr", "Sr", "Sr", "Pb", "Pb", "Pb", "Sr", "Sr", "Sr", "Sr", "Pb", "Pb", "Pb"], "cell": [[5.524, 0.0, 0.0], [0.0, 5.524, 0.0], [0.064741, -0.032727, 46.253068]], "positions": [[1.416465, 1.368406, 46.034892], [1.207925, 1.562559, 7.163665], [1.225561, 1.553811, 14.669447], [4.043067, 1.226102, 7.805119], [4.059485, 1.208944, 15.316533], [1.573769, 4.215158, 46.065823], [1.528017, 4.275118, 7.218171], [1.550878, 4.264607, 14.726184], [4.363159, 3.938661, 7.859624], [4.38335, 3.926086, 15.376949], [0.374936, 0.178034, 1.865998], [0.419506, 0.179243, 9.361787], [0.444467, 0.165885, 16.866327], [2.281851, 2.75719, 1.810746], [2.290437, 2.772963, 9.281686], [2.309972, 2.755905, 16.791138], [1.043147, 1.611719, 4.097948], [1.07857, 1.584495, 11.609972], [1.070293, 1.586686, 19.107892], [3.992963, 1.091475, 3.47399], [4.023199, 1.077585, 10.995107], [4.059564, 1.091735, 18.481346], [1.560942, 4.440035, 4.018048], [1.571427, 4.412245, 11.539828], [1.531789, 4.353722, 19.047316], [4.502492, 3.907663, 3.410111], [4.516056, 3.905335, 10.924963], [4.515258, 3.905562, 18.462476], [5.151597, 5.320908, 5.657182], [5.175119, 5.310587, 13.173147], [3.283375, 2.729344, 5.747636], [3.304189, 2.716867, 13.253248], [3.325431, 2.712727, 20.767141], [0.044238, -0.065064, -0.020798], [0.023542, 5.51261, 7.511645], [0.045632, 5.502906, 15.021927], [2.785542, 2.75061, 7.511645], [2.80358, 2.738503, 15.023542], [0.009558, 5.517101, 3.752113], [0.035313, 5.506915, 11.267467], [0.058905, 5.512241, 18.751761], [2.782013, 2.774398, 3.776158], [2.797313, 2.744915, 11.267467], [2.790793, 2.722541, 18.774329], [2.791163, 5.398036, 1.787733], [2.822569, 5.33932, 9.353854], [2.845856, 5.326335, 16.883547], [5.507134, 2.486087, 1.860291], [5.527332, 2.477801, 9.347529], [0.011637, 2.468458, 16.865371], [2.7461, 0.167335, 5.665847], [2.772057, 0.15051, 13.181081], [0.044674, 3.023971, 5.685458], [0.067294, 3.012029, 13.187406], [0.077839, 3.053628, 20.585479], [1.200843, 1.538604, 22.272586], [1.366816, 1.428041, 30.499917], [1.339977, 1.477194, 38.333196], [3.997545, 1.157284, 22.794815], [4.099354, 1.240739, 30.503252], [4.083984, 1.278404, 38.408697], [4.141327, 1.304661, 0.227411], [1.529051, 4.189381, 22.383931], [1.554128, 4.219535, 30.50006], [1.554426, 4.256696, 38.35054], [4.311315, 3.978246, 22.815637], [4.286664, 4.032233, 30.503396], [4.260097, 4.075018, 38.415647], [4.305709, 4.024458, 0.301238], [0.254881, 5.451356, 24.572553], [0.067064, 5.492029, 32.470583], [0.148687, 5.57991, 40.344618], [2.643375, 2.707101, 24.582445], [2.824172, 2.730029, 32.470583], [2.715366, 2.726534, 40.349065], [1.536338, 1.233924, 26.645981], [1.554128, 1.240524, 34.441106], [1.462267, 1.356368, 42.429465], [4.23575, 1.334305, 26.498475], [4.286664, 1.427825, 34.437769], [4.202395, 1.377448, 42.233711], [1.404102, 4.030846, 26.628728], [1.366816, 4.032017, 34.441249], [1.444197, 4.146201, 42.401715], [4.148308, 4.131439, 26.46628], [4.099354, 4.219319, 34.437913], [4.146099, 4.182873, 42.21637], [-0.27821, 5.325524, 20.694715], [0.016028, 5.429375, 28.528044], [0.062418, 5.491813, 36.408436], [-0.127323, 5.496547, 44.315758], [2.885485, 2.7351, 28.530353], [2.82931, 2.729813, 36.408436], [3.024487, 2.742754, 44.270551], [-0.009813, 5.648467, 22.564149], [0.064741, 5.492137, 30.501656], [0.089403, 5.410899, 38.402325], [2.852518, 2.842604, 22.616733], [2.82674, 2.730137, 30.501656], [2.82958, 2.6693, 38.363203], [2.718224, 2.731173, -0.096132], [0.093816, 5.589238, 26.544607], [0.064741, 5.491921, 34.439509], [0.041319, 5.38645, 42.391741], [2.82029, 2.787465, 26.560377], [2.82674, 2.729921, 34.439509], [2.836251, 2.663236, 42.275434], [2.832365, 5.524857, 24.655685], [2.826825, 5.492029, 32.470583], [2.833703, 5.425515, 40.344458], [0.086562, 2.89219, 24.60651], [0.065011, 2.730029, 32.470583], [0.091747, 2.556918, 40.344755], [2.769746, 5.666155, 20.695126], [2.839056, 5.519589, 28.541358], [2.826655, 5.491813, 36.408436], [2.81361, 5.462248, 44.221311], [0.052297, 2.828271, 28.544474], [0.064471, 2.729813, 36.408436], [0.063762, 2.611933, 44.287374]]}}, "run_times": ["r²SCAN relaxation of a strained layer in the DFT code, 4 runs (20 atoms): 47 to 141 s each on 16 vCPUs (AMD EPYC, Intel Xeon).", "r²SCAN bands and permittivity of a strained layer in the DFT code, 2 runs (20 atoms): 72 to 93 s each on 16 vCPUs (AMD EPYC).", "r²SCAN, HSE06, dielectric-dependent hybrid and spin–orbit levels of a strained layer in the DFT code, 2 runs (20 atoms): 105 to 231 s each on 16 vCPUs (AMD EPYC).", "r²SCAN relaxation of the superlattice (120 atoms): 644 s on 16 vCPUs (Intel Xeon)."]}